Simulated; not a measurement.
{"formula": "Y2Cu2Sn", "space_group": "Cmmm", "property": "relaxed structure and formation energy", "method": {"name": "r²SCAN", "program": "dft", "known_error": "On alloys and other crystals with few anions or none in our tests, it missed measured formation enthalpies by 0.05 eV per atom and volumes by 1.5% on average. Its competing phases and elements may have used one too. Put on one zero, their energies agreed within 0.13 meV per atom in nine of ten, but about one magnetic run in fifty ended in another state."}, "notes": ["A learned potential took the relaxation's first steps, and DFT finished it. No distortion of lower symmetry was looked for, except any that an order of spins or orbitals brings, so the crystal may be unstable against one.", "The values with spin–orbit coupling rest on a further run, with no atom moved. All the others leave it out.", "The hull is built from a list of measured and predicted phases of these elements, in the same method. Most of those were relaxed by a learned potential and then loosely by DFT, which in a few left the potential's cell as it was.", "In our tests the cohesive energies of 22 transition metals missed by 0.4 eV per atom on average, and a compound carries its elements' errors in proportion.", "The states at the Fermi level are averaged over about 0.1 eV.", "The formation energy is relative to hcp Y (ferromagnetic in r²SCAN, unlike the real metal; the moments lower that metal by about 40 meV per Y atom), fcc Cu and grey Sn.", "Our list of phases has no other structure of this formula, so none was compared.", "r²SCAN puts grey tin, the reference for Sn, about 0.1 eV per atom too far below white tin, the metal (against the real difference in Mehl et al., arXiv:2010.07168). So a metal's formation energy can be about 0.1 eV too high for each Sn atom, as our fit to measured intermetallics also finds, with a wide scatter. That changes its energy above the hull only where elemental Sn is a competing phase."], "structure": {"cell": {"a": 4.284, "b": 13.642, "c": 3.633}, "sites": [["Y", "4i", 0, 0.1318, 0], ["Cu", "4j", 0, 0.2975, 0.5], ["Sn", "2c", 0.5, 0, 0.5]], "relaxed_in": "r²SCAN", "before_relaxation": {"source": "a calculated one from the Alexandria database", "space_group": "Cmmm", "cell": {"a": 4.36, "b": 13.835, "c": 3.568}, "sites": [["Y", "4i", 0, 0.1311, 0], ["Cu", "4j", 0, 0.2974, 0.5], ["Sn", "2c", 0.5, 0, 0.5]]}}, "values": {"formation_energy_eV_per_atom": -0.505, "energy_above_hull_meV_per_atom": 42, "cohesive_energy_eV_per_atom": 4.36, "band_gap_eV": 0.0, "states_at_fermi_level_per_eV_per_atom": 0.71, "unenhanced_sommerfeld_coefficient_mJ_per_K2_per_mol_of_atoms": 1.68, "density_g_per_cm3": 6.63, "volume_Å3_per_atom": 21.23, "magnetic_order": "none", "formation_energy_with_spin_orbit_eV_per_atom": -0.506, "band_gap_with_spin_orbit_eV": 0.0, "states_at_fermi_level_with_spin_orbit_per_eV_per_atom": 0.71, "dimensions_of_bonding": 3, "is_polar": false, "nearest_neighbours_Å": {"Cu–Cu": 2.5, "Cu–Sn": 2.76, "Y–Cu": 2.9}, "neighbours": {"Y": "6 Cu (2 at 2.90 and 4 at 2.97 Å), 4 Sn at 3.33 Å and 3 Y (1 at 3.60 and 2 at 3.63 Å)", "Cu": "2 Cu at 2.50 Å (118° apart), 1 Sn at 2.76 Å and 6 Y (2 at 2.90 and 4 at 2.97 Å)", "Sn": "2 Cu at 2.76 Å (180° apart) and 8 Y at 3.33 Å"}, "shortest_distances_of_other_pairs_Å": {"Sn–Sn": 3.63}, "lowest_mixture_of_other_formulas": [{"formula": "Y5Sn3", "space_group": "P6_3/mcm", "share_of_atoms": 0.492, "formation_energy_eV_per_atom": -0.866, "structure_is_from": "the Materials Project"}, {"formula": "YCu5", "space_group": "P6/mmm", "share_of_atoms": 0.462, "formation_energy_eV_per_atom": -0.194, "structure_is_from": "the Materials Project"}, {"formula": "YCuSn", "space_group": "F-43m", "share_of_atoms": 0.046, "formation_energy_eV_per_atom": -0.681, "structure_is_from": "our own calculations"}], "energy_above_that_mixture_meV_per_atom": 42}, "notes_on_the_results": {"notes": ["The relaxed crystal is itself among the listed phases, one from Alexandria.", "No lower state came from starting with parallel or opposed spins."]}, "run_times": {"relaxation_and_ground_state": ["The learned potential PET-MAD, first guess at the structure, which DFT may not use (5 atoms): 15 s on 4 vCPUs (AMD EPYC).", "r²SCAN single point, 18 runs: from 4 s (5 atoms, 320 k-points, light settings) to 56 s (10 atoms, 160 k-points, spin-polarised, light settings) on 4 vCPUs, summing to 6.0 min.", "r²SCAN relaxation, 2 runs (5 atoms): 13 s (336 k-points, 6 steps) and 15 s (864 k-points, 4 steps) on 4 vCPUs (Intel Xeon 6975P-C).", "r²SCAN single point with band energies (5 atoms, 432 k-points, bands at 328 k-points): 12 s on 4 vCPUs (Intel Xeon 6975P-C).", "r²SCAN single point with density of states (5 atoms, 192 k-points, 1,536-point k-mesh for the density of states): 14 s on 4 vCPUs (Intel Xeon).", "r²SCAN+SOC single point with density of states (5 atoms, 192 k-points, 1,536-point k-mesh for the density of states): 31 s on 4 vCPUs (Intel Xeon).", "Together these used 31 vCPU-minutes."]}}